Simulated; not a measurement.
{"formula": "Co6Al5Si", "space_group": "Cmmm", "property": "magnetocrystalline anisotropy and orbital moments", "method": {"name": "r²SCAN with spin–orbit coupling, in the projected form, by second variation, summed by tetrahedra, without the spins' canting", "program": "dft", "known_error": "On 20 ferromagnetic metals in our tests, given their measured structures and orders, it had the measured easy direction for 16 and the anisotropy constant within a factor of two for 10, but another order can reverse its sign. r²SCAN has no unique form for spins that can tilt. On 60 random magnets with small cells, in the DFT code but with smearing, older PAW data and coarser k-meshes, the spin–orbit part in its multicollinear form, which we trust less, differed from the projected form's by a median of 21%, and had the other sign for 6."}, "notes": ["The anisotropy is for 0 K, and includes the dipolar energy. We haven't tested the orbital moments against measurements.", "The remaining notes are on the crystal's structure and ground state.", "r²SCAN can give a metal moments that are too large, or that the real one lacks, and can choose the wrong order."], "values": {"anisotropy_constant_MJ_per_m3": 0.0008, "anisotropy_energy_meV_per_magnetic_atom": 0.0001, "easy_axis": "b", "hard_axis": "c", "direction_is_clear_of_the_k_point_error": false, "orbital_moments_μB": {"spins along b": {"Co1": 0.021, "Co2": 0.022}, "spins along a": {"Co1": 0.021, "Co2": 0.022}}}, "structure": {"cell": {"a": 4.016, "b": 12.056, "c": 5.549}, "sites": [["Co", "4k", 0, 0, 0.2591], ["Co", "8n", 0, 0.3372, 0.2541], ["Al", "2b", 0.5, 0, 0], ["Al", "4i", 0, 0.1672, 0], ["Al", "4j", 0, 0.169, 0.5], ["Si", "2c", 0.5, 0, 0.5]], "relaxed_in": "r²SCAN", "starting_structure": "a calculated one from the Alexandria database"}, "ground_state": {"method": "r²SCAN", "program": "dft", "energy_above_hull_meV_per_atom": 0, "magnetic_order": "antiferromagnetic"}, "notes_on_the_results": {"notes": ["In the calculated order, spins are opposed in all of the Co1–Co1 pairs at 2.67 Å and in all of the Co2–Co2 pairs at 2.73 Å. An element's sites are numbered as they come in the structure. The real crystal's pattern can be another.", "Spin–orbit coupling is added to the collinear state by second variation. In r²SCAN the spin moments within atomic spheres are Co1 ±0.67, Co2 ±0.69 μB.", "The easiest direction comes out as b. Spins along a cost 0.0001 meV per magnetic atom more, and along c, the hardest, 0.0026. The barrier between the first two is K = 0.0008 MJ/m³, to within about 0.0307 from the k-points and how they are summed. K is too near its error, so which direction is easier isn't settled.", "In meV per magnetic atom, the energy along a less that along b is made of +0.0003 from spin–orbit coupling in second variation with smearing, −0.0002 from removing the smearing and +0.0000 from the dipolar fields between the atoms (without a sample's shape). Half the change in each element's spin–orbit energy is Co +0.0003, Al +0.0000, Si +0.0000. That splits what two elements cause together equally between them, and would add up to the first part if second order were exact. The shares leave out what removing the smearing adds, so they are at best a rough guide to which element causes the anisotropy.", "Orbital moments are means over a site's atoms, projected on orthogonalised (Löwdin) atomic orbitals, in second variation, and positive where parallel to the atom's spin.", "The dipolar part is summed over the spin density of the run without spin–orbit coupling. It leaves out each atom's field on itself, taking an atom to be all the points that lie nearest to it.", "In its projected form, r²SCAN sees the spin density only along the direction that is being tested, so a tilt of the spins away from that direction has no exchange field. Symmetry lets the spins cant when they lie along some of these directions. The projected form leaves out the energy of that canting, which can exceed the whole anisotropy, and reverse its sign.", "The finest k-mesh has 2,592 points. The directions' energies are summed on it by tetrahedra, which have no smearing but converge more slowly with the k-mesh. The density, the spin and orbital moments and the elements' shares have a Gaussian smearing of 0.1 eV. The PAW data and the cutoff, of 561 eV, are the defaults of the DFT code."]}, "run_times": {"this_property": ["r²SCAN single point (12 atoms, 324 k-points, spin-polarised): 89 s on 4 vCPUs (Intel Xeon).", "NumPy and SciPy, dipolar sum over the spin density: 13 s on 4 vCPUs (Intel Xeon).", "r²SCAN single point with force-theorem magnetic anisotropy, continued from the converged state (12 atoms, 324 k-points, 2,592-point k-mesh for the non-self-consistent bands, spin-polarised): 13 min on 4 vCPUs (Intel Xeon).", "Together these used 58 vCPU-minutes."]}}